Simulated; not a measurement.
{"title": "On InF₃(01-12), one In atom takes 2 CH₃CN", "sort": "ligand addition", "process": "A model of a step in thermal atomic layer etching. Materials and reagents are varied systematically, so this pair needn't be a known or workable etch.", "surface": "InF₃(01-12). The reacting atom is one of the top In atoms, chosen for its low coordination. It starts with 6 F as neighbours, of which no F is terminal.", "notation": "Each energy is that of its equation's right side less the left, so it's negative where energy is released. What isn't in square brackets is a gas.", "series": [{"series": "On fluorides and fluorinated surfaces, a metal atom takes 2 CH₃CN", "what_changes": "the surface", "here": "InF₃(01-12)"}, {"series": "On InF₃(01-12), one In atom takes 2 of a neutral base", "what_changes": "the ligand", "here": "CH₃CN"}, {"series": "On InF₃(01-12), one In atom takes one CH₃CN after another", "what_changes": "their number", "here": 2}], "method": {"slab": "The slab was cut from the crystal, at r²SCAN+rVV10's lattice, as a stoichiometric and nonpolar one whose ending the learned potential PET-MAD chose. Both its sides were relaxed in r²SCAN+rVV10 before its lowest atoms were held. As it relaxed, the face rebuilt itself, so that its top octahedra share edges in pairs, and none has a terminal F. For this record DFT relaxed all but the 24 held atoms of the slab's 96 (In₂₄F₇₂), in a periodic cell of 11.46 by 11.74 Å at 61° (1.17 nm²) that is 30 Å high.", "dft": "Plane-wave PAW DFT in our DFT code, with a cutoff of 570 eV (around which the plane waves fade out), the Γ point alone, Gaussian smearing of 0.02 eV and a dipole correction. Each gas is one molecule in a box, at the same cutoff. Structures were converged on r²SCAN+rVV10's own forces, to 0.03 eV/Å unless a doubt says otherwise, by our optimiser, in which a learned potential only chooses the next point. Each energy is then a single point with a search for lower electronic states, magnetic ones included. The values in HSE06-D3(BJ), rev-vdW-DF2, RPBE and ωB97M-V are such single points on r²SCAN+rVV10's structures, and not those methods' own minima or saddles. RPBE has no dispersion term, so can put a state that dispersion binds, as it does a large adsorbed molecule, far too high.", "search": "Each changed surface was searched with the potential PET-MAD-S 1.6, learned from r²SCAN without spin, with D3(BJ) added, in 192 to 480 relaxations from random starts, short hot dynamics, ligands placed anew and hops of anions. Only forms in which every ligand is whole and bonded to the reacting atom, and no other metal atom has moved by over 1.6 Å, were counted. Those counts include a deeper search, from new starts and with more moves of anions, for the surface with 2 CH₃CN on its In atom and the surface without its In atom and 3 F. The vacancy was also searched without the limit on moves, which found nothing over 0.1 eV below the given form. More starts were then made from these states' forms and their relatives' (with other ligands, or more or fewer, on this slab or a like one), and most were first relaxed and ranked with a second learned potential. Such a start led DFT to the given form of [the surface with 2 CH₃CN on its In atom] and [the surface without its In atom and 3 F]. This record's counts and times leave out that ranking, and the starts that weren't kept. Molecules' shapes and spins were searched with the learned potential OrbMol-v2. DFT relaxed the lowest one or few of each, and its own lowest is given. A lower form may exist.", "crystal": "The bulk crystal is InF₃ in the space group R-3c, relaxed in r²SCAN+rVV10, with a 5×5×5 mesh of k-points."}, "known_errors": ["This sort of step hasn't been checked against measurements on surfaces.", "A search with twice the effort and another seed led DFT to a form of one of the changed surfaces over 0.1 eV lower in 11 of 46 repeated cases (by up to 1.33 eV). Those repeats were made without any deeper search. On halides, slabs with 1.5 to 2.1 times the atoms changed 12 cases' energies by 0.076 eV on average (2.1% of their mean size), and by at most 0.22. VASP, on the same structures and where it found the same total moments, changed 26 cases' energies by 0.035 eV on average (1.3% of their mean size), and by at most 0.18. A finer k-mesh changed 24 cases' energies by 0.007 eV on average (0.2% of their mean size), and by at most 0.08.", "With two or more ligands on the atom, one search alone can miss a far lower form. ", "Molecules and crystals passed our check of the changes between like cases, against measured or tabulated enthalpies, which include the vibrations that these energies lack. r²SCAN+rVV10's mean errors, with their shares of the enthalpies' mean size, were 0.17 eV (5%) for 19 sublimations of halides, 0.10 eV (9%) for 13 gaseous dimers and adducts, 0.31 eV (33%) for 9 gas reactions that each exchange two to four F for Cl (half of it from InF₃ alone) and 0.33 eV (35%) for 4 reactions that form gaseous acetylacetonates. In the first two groups its values mostly lie above the enthalpies. On r²SCAN+rVV10's structures the four shares were 4, 8, 50 and 52% in HSE06-D3(BJ); 11, 10, 39 and 46% in rev-vdW-DF2; 43, 42, 41 and 53% in RPBE; 4, 5, 35 and 24% in ωB97M-V.", "Energies are electronic ones, extrapolated to no smearing, with no zero-point, thermal or entropy terms and no spin–orbit coupling. They hold for this slab and coverage, and the slab's size wasn't varied for this case.", "These are differences between minima. No barrier was calculated, nor any decomposition of the ligands, and each gas is the one written molecule, though some would condense or form larger ones."], "doubts": ["Some of these results are doubtful; see the notes after them."], "values": [{"quantity": "energy to take up the last ligand", "definition": "[the surface with 1 CH₃CN on its In atom] + CH₃CN → [the surface with 2 CH₃CN on its In atom]", "eV": {"r²SCAN+rVV10": -0.22, "HSE06-D3(BJ)": -0.26, "rev-vdW-DF2": -0.24, "RPBE": 0.05, "ωB97M-V": -0.16}, "agreement": "The 4 methods with dispersion agree on the sign, and span 0.10 eV, or 45% of r²SCAN+rVV10's value. RPBE, without dispersion, has the opposite sign to r²SCAN+rVV10."}, {"quantity": "energy for the atom to leave with its ligands", "definition": "[the surface with 2 CH₃CN on its In atom] → [the surface without its In atom and 3 F] + InF₃(CH₃CN)₂", "eV": {"r²SCAN+rVV10": 4.1, "HSE06-D3(BJ)": 3.78, "rev-vdW-DF2": 3.32, "RPBE": 1.58, "ωB97M-V": 3.88}, "agreement": "The 4 methods with dispersion agree on the sign, and span 0.78 eV, or 19% of r²SCAN+rVV10's value. RPBE, without dispersion, has the same sign as r²SCAN+rVV10."}, {"quantity": "energy for the atom to leave as its plain halide", "definition": "[the starting surface] → [the surface without its In atom and 3 F] + InF₃", "eV": {"r²SCAN+rVV10": 4.86, "HSE06-D3(BJ)": 4.41, "rev-vdW-DF2": 3.85, "RPBE": 2.49, "ωB97M-V": 4.68}, "agreement": "The 4 methods with dispersion agree on the sign, and span 1.01 eV, or 21% of r²SCAN+rVV10's value. RPBE, without dispersion, has the same sign as r²SCAN+rVV10."}, {"quantity": "energy of the whole removal from this site", "definition": "[the starting surface] + 2 CH₃CN → [the surface without its In atom and 3 F] + InF₃(CH₃CN)₂", "eV": {"r²SCAN+rVV10": 3.01, "HSE06-D3(BJ)": 2.69, "rev-vdW-DF2": 2.28, "RPBE": 1.32, "ωB97M-V": 2.89}, "agreement": "The 4 methods with dispersion agree on the sign, and span 0.73 eV, or 24% of r²SCAN+rVV10's value. RPBE, without dispersion, has the same sign as r²SCAN+rVV10."}, {"quantity": "energy of the whole removal from the bulk crystal", "definition": "[one In atom's share of the bulk crystal] + 2 CH₃CN → InF₃(CH₃CN)₂", "eV": {"r²SCAN+rVV10": 1.82, "HSE06-D3(BJ)": 1.61, "rev-vdW-DF2": 1.37, "RPBE": 0.78, "ωB97M-V": 1.73}, "agreement": "The 4 methods with dispersion agree on the sign, and span 0.45 eV, or 25% of r²SCAN+rVV10's value. RPBE, without dispersion, has the same sign as r²SCAN+rVV10."}], "notes": ["With 1 CH₃CN, 1 of the surface's own F has gone to a new site, and that state's energy includes this, on which the methods can differ much.", "In the search for the surface with 2 CH₃CN on its In atom, the learned potential met a form 0.92 eV below the given one, in which a ligand was no longer bonded to the reacting atom, and which DFT didn't calculate. That form was passed over, so the state may be metastable.", "With 2 CH₃CN, 2 of the surface's own F have gone to new sites, and that state's energy includes this, on which the methods can differ much."], "states": {"about": "All of these are r²SCAN+rVV10's, unless a key names another method. An atom's number is its place in the cell, and a bonded neighbour is any atom within about 1.3 times the sum of the covalent radii. A slab's gap and edges are those of the whole thin slab at its k-points, surface states and underside included, so they aren't the material's own. Where a molecule has no bound empty level, its LUMO is a state of its box. The dipole is the whole cell's, and is positive where its positive end is on top. Numbers differ from state to state. Positions are those of the reacting atom, its ligands and their bonded neighbours, or of the atoms around a vacancy, with the vacuum along +z.", "each": [{"state": "the starting surface", "formula": "In₂₄F₇₂", "bonded_neighbours_Å": {"In22": "F41 2.08, F42 2.08, F74 2.09, F86 2.09, F88 2.10, F91 2.13"}, "bonds_that_tie_it_to_the_surface_Å": {"In22": [2.08, 2.08, 2.09, 2.09, 2.1, 2.13]}, "bader_charges_e": {"In22": 2.23}, "gap_eV": {"r²SCAN+rVV10": 4.75, "HSE06-D3(BJ)": 6.19}, "band_edges_from_the_vacuum_eV": {"r²SCAN+rVV10": {"highest_filled": -9.62, "lowest_empty": -4.87}, "HSE06-D3(BJ)": {"highest_filled": -10.73, "lowest_empty": -4.55}}, "dipole_e_Å": -0.01, "positions_Å": "In22 2.01 -0.08 14.93; F41 0.46 1.10 15.64; F42 1.37 0.62 13.08; F74 3.32 1.38 15.64; F86 3.42 -1.03 13.72; F88 0.45 -1.48 14.90; F91 3.22 -1.28 16.20"}, {"state": "the surface with 1 CH₃CN on its In atom", "formula": "In₂₄C₂H₃NF₇₂", "other_starts_relaxed_by_dft_lie_higher_by_eV": [0.0, 0.14, 0.18], "bonded_neighbours_Å": {"In22": "F91 2.05, F41 2.06, F42 2.06, F88 2.11, F74 2.11, N97 2.19"}, "bonds_that_tie_it_to_the_surface_Å": {"In22": [2.05, 2.06, 2.06, 2.11, 2.11]}, "ligands'_bonds_to_metal_atoms_Å": ["CH₃CN: N97–In22 2.19"], "rise_from_its_starting_place_Å": 0.05, "bader_charges_e": {"In22": 2.22, "N97": -1.4, "sum over the ligands": 0.12}, "gap_eV": {"r²SCAN+rVV10": 3.97, "HSE06-D3(BJ)": 5.36}, "dipole_e_Å": 0.59}, {"state": "the surface with 2 CH₃CN on its In atom", "formula": "In₂₄C₄H₆N₂F₇₂", "other_starts_relaxed_by_dft_lie_higher_by_eV": [0.16, 0.16, 0.35, 0.48, 0.78, 0.8], "bonded_neighbours_Å": {"In22": "F74 2.06, F86 2.07, F41 2.08, F91 2.12, N103 2.19, N97 2.22"}, "bonds_that_tie_it_to_the_surface_Å": {"In22": [2.06, 2.07, 2.08, 2.12]}, "ligands'_bonds_to_metal_atoms_Å": ["CH₃CN: N97–In22 2.22", "CH₃CN: N103–In22 2.19"], "rise_from_its_starting_place_Å": 1.52, "bader_charges_e": {"In22": 2.18, "N97": -1.4, "N103": -1.4, "sum over the ligands": 0.23}, "gap_eV": {"r²SCAN+rVV10": 3.83, "HSE06-D3(BJ)": 5.24}, "band_edges_from_the_vacuum_eV": {"r²SCAN+rVV10": {"highest_filled": -7.53, "lowest_empty": -3.69}, "HSE06-D3(BJ)": {"highest_filled": -8.62, "lowest_empty": -3.38}}, "dipole_e_Å": 0.7, "positions_Å": "In22 2.77 -0.22 16.46; F41 1.09 0.96 16.12; F74 3.72 1.36 15.54; F86 3.03 -1.24 14.67; F91 4.34 -1.58 16.83; N97 3.36 0.97 18.24; C98 3.80 2.02 18.40; C99 4.34 3.34 18.56; H100 5.35 3.38 18.13; H101 4.37 3.61 19.62; H102 3.68 4.01 17.99; N103 1.49 -1.56 17.61; C104 0.89 -2.45 18.04; C105 0.17 -3.56 18.57; H106 0.69 -4.47 18.22; H107 0.16 -3.51 19.66; H108 -0.85 -3.55 18.18"}, {"state": "CH₃CN", "formula": "C₂H₃N", "bader_charges_e": {"N1": -1.26}}, {"state": "the surface without its In atom and 3 F", "formula": "In₂₃F₆₉", "other_starts_relaxed_by_dft_lie_higher_by_eV": [0.22, 0.49, 0.71, 0.75], "bonded_neighbours_Å": {"F41": "In21 2.05, In8 2.10", "In21": "F40 1.93, F34 2.05, F41 2.05, F81 2.09, F69 2.09", "F40": "In21 1.93", "F84": "In9 2.07, In23 2.17", "F72": "In20 2.10, In17 2.14", "In23": "F59 2.07, F75 2.09, F68 2.10, F87 2.10, F74 2.15, F84 2.17", "F87": "In23 2.10, In9 2.14", "In9": "F84 2.07, F77 2.09, F82 2.10, F88 2.10, F43 2.10, F87 2.14"}, "gap_eV": {"r²SCAN+rVV10": 3.93, "HSE06-D3(BJ)": 5.39}, "dipole_e_Å": -0.36, "positions_Å": "In9 -5.19 -0.58 14.92; In21 -0.12 1.24 14.42; In23 -7.16 -3.26 14.96; F40 -0.06 1.31 16.34; F41 1.30 0.51 13.12; F72 3.00 3.24 15.85; F84 -6.94 -1.30 14.07; F87 -6.02 -2.05 16.24"}, {"state": "InF₃(CH₃CN)₂", "formula": "InC₄H₆N₂F₃", "bonded_neighbours_Å": {"In1": "F3 1.96, F4 1.96, F2 1.96, N5 2.33, N11 2.34"}, "bader_charges_e": {"In1": 2.1, "F2": -0.75, "F3": -0.75, "F4": -0.75, "N5": -1.32, "N11": -1.32}, "homo_lumo_gap_eV": {"r²SCAN+rVV10": 6.23, "HSE06-D3(BJ)": 7.62}, "positions_Å": "In1 8.15 11.57 8.38; F2 8.77 9.92 7.52; F3 6.63 12.55 7.62; F4 9.05 12.24 9.99; N5 9.61 12.81 7.04; C6 10.33 13.40 6.37; C7 11.23 14.14 5.53; H8 11.92 14.72 6.15; H9 10.66 14.82 4.89; H10 11.80 13.46 4.90; N11 6.69 10.33 9.72; C12 5.99 9.72 10.39; C13 5.12 8.95 11.23; H14 5.35 9.14 12.28; H15 4.08 9.23 11.04; H16 5.25 7.89 11.03"}, {"state": "InF₃", "formula": "InF₃", "bonded_neighbours_Å": {"In1": "F4 1.92, F3 1.92, F2 1.92"}, "bader_charges_e": {"In1": 2.05, "F4": -0.68}}]}, "notes_on_the_results": {"doubts": ["In the surface with 2 CH₃CN on its In atom the ligands come within 2.6 Å of their periodic images, so its energy is that of a crowded layer."]}, "run_times": ["r²SCAN+rVV10 relaxation in our DFT code, with the learned potential PET-MAD choosing the steps, 22 runs (92 to 108 atoms): 27 to 143 s each on 16 vCPUs (AMD EPYC, AMD EPYC 9755, Intel Xeon).", "r²SCAN+rVV10 single point in our DFT code, with a search for lower electronic states, 22 runs (92 to 108 atoms): 34 to 204 s each on 16 vCPUs (AMD EPYC, AMD EPYC 9755, Intel Xeon, Intel Xeon 6975P-C, Intel Xeon Platinum 8488C).", "search for low forms with the learned potential PET-MAD and D3(BJ), 7 runs (92 to 108 atoms): 1,064 to 2,732 s each on 16 vCPUs (AMD EPYC, Intel Xeon).", "search for low forms with the learned potential PET-MAD and D3(BJ) (96 atoms): 1,426 s on 32 vCPUs (AMD EPYC).", "rev-vdW-DF2 single point in our DFT code, with a search for lower electronic states, 5 runs (92 to 108 atoms): 29 to 112 s each on 16 vCPUs (AMD EPYC, AMD EPYC 9755).", "RPBE single point in our DFT code, with a search for lower electronic states, 5 runs (92 to 108 atoms): 19 to 68 s each on 16 vCPUs (AMD EPYC, AMD EPYC 9755).", "HSE06-D3(BJ) single point in our DFT code, with a search for lower electronic states, 2 runs (92 to 96 atoms): 15 s each on one H200.", "ωB97M-V single point in our DFT code, with a search for lower electronic states, 2 runs (92 to 96 atoms): 20 to 52 s each on one H200.", "HSE06-D3(BJ) single point in our DFT code, with a search for lower electronic states, 3 runs (92 to 108 atoms): 12 to 15 s each on one H100.", "ωB97M-V single point in our DFT code, with a search for lower electronic states, 3 runs (92 to 108 atoms): 25 to 31 s each on one H100.", "search for a molecule's low forms with the learned potential OrbMol-v2, 3 runs (4 to 16 atoms): 13 to 53 s each on 8 vCPUs (AMD EPYC).", "r²SCAN+rVV10 relaxation of a molecule in our DFT code, with the learned potential OrbMol-v2 choosing the steps, 3 runs (4 to 16 atoms): 18 to 107 s each on 16 vCPUs (AMD EPYC, Intel Xeon).", "r²SCAN+rVV10 single point of a molecule in our DFT code, with a search for lower electronic states, 2 runs (4 to 6 atoms): 34 to 62 s each on 8 vCPUs (AMD EPYC, Intel Xeon).", "rev-vdW-DF2 single point of a molecule in our DFT code, with a search for lower electronic states, 2 runs (4 to 6 atoms): 21 to 24 s each on 8 vCPUs (AMD EPYC).", "RPBE single point of a molecule in our DFT code, with a search for lower electronic states, 2 runs (4 to 6 atoms): 11 to 12 s each on 8 vCPUs (AMD EPYC).", "HSE06-D3(BJ) single point of a molecule in our DFT code, with a search for lower electronic states, 2 runs (4 to 6 atoms): 23 to 26 s each on 8 vCPUs (AMD EPYC).", "a run of our DFT code that needed more memory (6 atoms): 226 s on 8 vCPUs (Intel Xeon).", "ωB97M-V single point of a molecule in our DFT code, with a search for lower electronic states (6 atoms): 77 s on 16 vCPUs (AMD EPYC).", "r²SCAN+rVV10 single point of a molecule in our DFT code, with a search for lower electronic states (16 atoms): 69 s on 16 vCPUs (Intel Xeon 6975P-C).", "rev-vdW-DF2 single point of a molecule in our DFT code, with a search for lower electronic states (16 atoms): 38 s on 16 vCPUs (Intel Xeon).", "RPBE single point of a molecule in our DFT code, with a search for lower electronic states (16 atoms): 27 s on 16 vCPUs (AMD EPYC 9755).", "HSE06-D3(BJ) single point of a molecule in our DFT code, with a search for lower electronic states (16 atoms): 13 s on one H100.", "ωB97M-V single point of a molecule in our DFT code, with a search for lower electronic states (16 atoms): 23 s on one H100.", "ωB97M-V single point of a molecule in our DFT code, with a search for lower electronic states (4 atoms): 58 s on 8 vCPUs (AMD EPYC).", "r²SCAN+rVV10 single point of the bulk crystal in our DFT code, with a search for lower electronic states (8 atoms): 4 s on 16 vCPUs (AMD EPYC).", "rev-vdW-DF2 single point of the bulk crystal in our DFT code, with a search for lower electronic states (8 atoms): 5 s on 16 vCPUs (AMD EPYC).", "RPBE single point of the bulk crystal in our DFT code, with a search for lower electronic states (8 atoms): 4 s on 16 vCPUs (AMD EPYC).", "HSE06-D3(BJ) single point of the bulk crystal in our DFT code, with a search for lower electronic states (8 atoms): 83 s on 16 vCPUs (AMD EPYC).", "ωB97M-V single point of the bulk crystal in our DFT code, with a search for lower electronic states (8 atoms): 22 s on one H200."]}